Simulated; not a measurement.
{"formula": "Sr2Au4In3Ga", "space_group": "P-4m2", "property": "optical response and colour of a metal", "method": {"name": "r²SCAN", "program": "dft", "known_error": "In our tests on 21 metals, its reflectance near 633 nm missed the measured one by 4 percentage points in the median, but by 19 to 28 in copper, TiN and AuAl₂, and in an earlier test by 38 in VN."}, "notes": ["The spectrum is that of independent particles, without local fields or spin–orbit coupling. The free electrons' damping isn't calculated, but taken as 0.1 eV. The transitions between bands are smeared by 0.1 eV, and their lifetimes, which would smooth peaks and dips, are left out.", "A reflectance is a flat surface's at normal incidence, and the colour is that of its mirror reflection in daylight. They and ε are means over polarisations. The film is free-standing and has that mean ε, and the sunlight is AM1.5G. The sphere is far smaller than the wavelength, and a value for a range is a mean over photon energy.", "r²SCAN puts the filled d bands of Au too high, so any transitions from them begin too low, in a true metal by some tenths of an eV.", "The lowest plasmon is taken as the first energy at which ε₁ rises through zero with an ε₂ under 2, or under 5 if that zero is sharp. The strongest peak of energy loss can lie far higher. Over 8 eV ε₁ often grazes zero, so the plasmon can be many eV wide, and another zero could have counted. Its energy hasn't been tested against measurement."], "values": {"unscreened_plasma_energy_of_free_electrons_eV": 5.01, "least_unscreened_plasma_energy_over_polarisations_eV": 3.38, "polarisation_of_plasmon_and_onset": "across c", "lowest_plasmon_eV": 10.78, "interband_onset_eV": null, "reflectance_percent": {"450 nm": 65, "550 nm": 71, "633 nm": 73, "650 nm": 73}, "permittivity_at_633_nm": {"ε1": -16, "ε2": 16}, "interband_ε2": {"0.5 eV": 103, "0.75 eV": 45, "1 eV": 34, "1.25 eV": 28, "1.5 eV": 28, "2 eV": 14, "3 eV": 4.7, "5 eV": 5.1}, "plasmonic_quality_−ε1/ε2_at_633_nm": 1.0, "colour_CIELAB": {"L*": 88, "a*": -1, "b*": 5, "C*": 5}, "sunlight_absorbed_by_an_opaque_piece_percent": 29, "daylight_through_a_10_nm_film_percent": 31, "width_of_hyperbolic_range_eV": 0.0, "absorption_of_a_small_sphere_in_water_um2_per_um3": {"400 to 700 nm": 27, "700 to 1350 nm": 4.0}, "mean_interband_ε2_from_800_to_2500_nm": 41}, "structure": {"cell": {"a": 4.69, "c": 11.027}, "sites": [["Sr", "2g", 0, 0.5, 0.2507], ["Au", "1a", 0, 0, 0], ["Au", "1b", 0.5, 0.5, 0], ["Au", "2g", 0, 0.5, 0.6245], ["In", "1c", 0.5, 0.5, 0.5], ["In", "2g", 0, 0.5, 0.8706], ["Ga", "1d", 0, 0, 0.5]], "relaxed_in": "r²SCAN", "starting_structure": "a calculated one from the Alexandria database"}, "ground_state": {"method": "r²SCAN", "program": "dft", "energy_above_hull_meV_per_atom": 45, "magnetic_order": "none"}, "notes_on_the_results": {"notes": ["The free electrons' plasma energy is 5.01 eV (5.6 across c and 3.4 along c). The plasmon is given for light polarised across c, where the crystal conducts best. With the transitions between bands, the lowest plasmon lies at 10.78 eV, where that polarisation's ε₁ rises through zero and ε₂, with the free electrons' part, is 1.1. By axis, the lowest plasmons are: none under 8 eV across c and 3.26 eV (a zero at 0.26 eV is too damped) along c.", "Up to 8 eV, the mean ε₂ of the transitions between bands has a local peak of 6.2 at 4.5 eV. For light polarised across c, the ε₂ of the transitions between bands is already over 1 at 0.3 eV, the lowest energy that is looked at, so no onset is given. A clear window, in which it stays under 1 just above the plasmon, is looked for only where the plasmon lies under 5 eV.", "At 633 nm, depending on the polarisation, it reflects 75% across c and 70% along c, a contrast of 5 points.", "The absorption of a small sphere of it in water has no strong, clear peak between 0.5 and 5 eV, but rises to 85 μm² per μm³ by 5 eV. The sphere's plasmon needs ε₁ near −3.5 and a small ε₂.", "From 3.95 eV to 4.39 eV, ε₁ is negative for one polarisation and positive for another, and that is the widest of several such stretches. But to count as hyperbolic it has to be larger in size than ε₂ in both, and no such range is 0.05 eV wide. Within that stretch it comes nearest at 4.16 eV, where ε is −1.3 + 4.3i across c and 0.97 + 6.5i along c."]}, "run_times": {"this_property": ["r²SCAN single point with independent-particle optics (10 atoms, 256 k-points, 128-point k-mesh for the optics, 156 bands, k·p interpolation between the k-points): 2.3 min on 4 vCPUs (AMD EPYC)."]}}